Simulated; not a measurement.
{"formula": "TmFeO3", "space_group": "Pnma", "property": "phonon spectrum", "method": {"name": "harmonic phonons by finite displacements in r²SCAN+U", "program": "Our DFT code for the forces and phonopy 4.13 for the interpolation, with our own scripts for the force constants and sums", "known_error": "In our tests of r²SCAN on magnetic insulators, mostly with a U, the highest optical frequency at Γ, without any longitudinal shift, was typically 1% from the measured one and at worst 35% (17 crystals), and the entropy, which lacks the spins' part, up to 22% too low (4)."}, "notes": ["The force constants are from frozen waves at 8 distinct wavevectors, on a superlattice that is at least 10 Å across.", "The LO–TO splitting is from Born charges and ε∞ found by perturbation theory in our DFT code with PBEsol+U, on the crystal as relaxed in PBEsol+U, with a U of 3.5 eV on Fe, so the longitudinal modes and the highest frequency are less sure than the rest.", "The sums over the modes are given whether or not the crystal survives to each temperature, and leave out anharmonicity, thermal expansion and the spins' part.", "The sums also lack the part of the 4f electrons that are held in the core.", "An instability between the calculated wavevectors could be missed, as could a weak one to a uniform strain.", "The Debye temperature is that of a Debye spectrum with the same mean frequency, and can lie far from the usual one, which rests on the sound waves.", "The dispersion's lines are in the reciprocal axes of the conventional cell, and run from Γ up to the wave that doubles the primitive cell. A point with * is interpolated, which is least sure for the lowest branches, and can make a real mode imaginary. At ζ = 0 the longitudinal modes have their shift for that direction.", "Wavevectors q are in the reciprocal axes of the conventional cell.", "Our tests of these vibrations against measurement had no crystal with a partly filled 4f shell in the core.", "The remaining notes are on the crystal's structure and ground state.", "Tm is calculated as trivalent, with its 4f electrons held in the core, so their moment and levels are left out. Its PAW file is pslibrary's, regenerated with an added f projector that was set by agreement with VASP.", "Tm's empty 4f level may really lie below the conduction band, and narrow the gap.", "In our tests on oxides, the gap in r²SCAN with a U missed measured ones by 0.5 eV on average, and was about as often too wide as too narrow.", "r²SCAN+U can choose the wrong magnetic order, or give one to a crystal that really has none."], "values": {"has_imaginary_modes": false, "highest_frequency_cm-1": 657, "optical_frequencies_at_gamma_cm-1": [72, 102, 110, 113, 114, 116, 126, 136, 145, 160, 164, 169, 177, 197, 204, 236, 240, 258, 260, 262, 276, 287, 302, 312, 316, 317, 326, 336, 341, 348, 352, 364, 366, 369, 370, 381, 429, 431, 432, 441, 451, 452, 481, 483, 505, 508, 515, 527, 538, 540, 540, 553, 563, 572, 606, 639, 655], "frequencies_at_zone_boundary_cm-1": {"q = (1/2, 0, 1/2)": [59, 59, 77, 77, 100, 100, 102, 102, 113, 113, 165, 165, 166, 166, 192, 192, 203, 203, 249, 249, 255, 255, 259, 259, 264, 264, 303, 303, 337, 337, 339, 339, 347, 347, 396, 396, 407, 407, 421, 421, 435, 435, 444, 444, 446, 446, 484, 484, 530, 530, 534, 534, 547, 547, 582, 582, 628, 628, 634, 634], "q = (0, 1/2, 0)": [65, 65, 76, 76, 89, 89, 108, 108, 127, 127, 137, 137, 166, 166, 186, 186, 214, 214, 236, 236, 255, 255, 263, 263, 303, 303, 315, 315, 322, 322, 339, 339, 339, 339, 357, 357, 407, 407, 412, 412, 437, 437, 458, 458, 470, 470, 496, 496, 531, 531, 534, 534, 545, 545, 559, 559, 622, 622, 652, 652], "q = (1/2, 1/2, 0)": [69, 69, 69, 69, 100, 100, 100, 100, 127, 127, 127, 127, 209, 209, 209, 209, 239, 239, 239, 239, 255, 255, 255, 255, 275, 275, 275, 275, 337, 337, 337, 337, 353, 353, 353, 353, 413, 413, 413, 413, 444, 444, 444, 444, 495, 495, 495, 495, 508, 508, 508, 508, 558, 558, 558, 558, 652, 652, 652, 652], "q = (0, 0, 1/2)": [75, 75, 80, 80, 92, 92, 92, 92, 114, 114, 145, 145, 166, 166, 213, 213, 225, 225, 236, 236, 241, 241, 261, 261, 287, 287, 307, 307, 312, 312, 330, 330, 366, 366, 382, 382, 385, 385, 421, 421, 432, 432, 454, 454, 458, 458, 469, 469, 505, 505, 525, 525, 556, 556, 585, 585, 649, 649, 651, 651], "q = (1/2, 0, 0)": [75, 75, 79, 79, 96, 96, 110, 110, 123, 123, 135, 135, 158, 158, 229, 229, 230, 230, 234, 234, 239, 239, 258, 258, 282, 282, 297, 297, 324, 324, 336, 336, 356, 356, 377, 377, 381, 381, 423, 423, 448, 448, 466, 466, 468, 468, 482, 482, 524, 524, 525, 525, 554, 554, 566, 566, 642, 642, 650, 650], "q = (0, 1/2, 1/2)": [82, 82, 84, 84, 95, 95, 97, 97, 108, 108, 120, 120, 204, 204, 213, 213, 229, 229, 237, 237, 244, 244, 245, 245, 282, 282, 309, 309, 312, 312, 320, 320, 362, 362, 378, 378, 407, 407, 422, 422, 426, 426, 441, 441, 460, 460, 490, 490, 505, 505, 506, 506, 550, 550, 591, 591, 652, 652, 656, 656], "q = (1/2, 1/2, 1/2)": [82, 82, 82, 82, 92, 92, 92, 92, 129, 129, 129, 129, 192, 192, 192, 192, 234, 234, 234, 234, 248, 248, 248, 248, 289, 289, 289, 289, 338, 338, 338, 338, 368, 368, 368, 368, 416, 416, 416, 416, 431, 431, 431, 431, 476, 476, 476, 476, 523, 523, 523, 523, 563, 563, 563, 563, 639, 639, 639, 639]}, "dispersion_cm-1": {"(ζ, 0, 0)": {"ζ = 0": [0, 0, 0, 72, 102, 110, 113, 114, 116, 126, 136, 145, 160, 164, 169, 177, 198, 204, 236, 258, 260, 262, 262, 276, 287, 302, 312, 316, 317, 336, 341, 348, 352, 364, 366, 369, 370, 381, 412, 429, 431, 432, 441, 452, 481, 483, 505, 508, 515, 519, 527, 538, 540, 553, 563, 572, 606, 639, 639, 655], "ζ = 1/4*": [46, 54, 76, 88, 97, 102, 106, 110, 114, 122, 134, 148, 153, 162, 193, 195, 199, 213, 240, 247, 259, 260, 274, 278, 279, 285, 294, 314, 315, 331, 341, 346, 354, 357, 370, 373, 380, 387, 400, 434, 437, 443, 454, 455, 466, 490, 493, 493, 510, 527, 532, 535, 545, 556, 559, 569, 619, 644, 645, 654], "ζ = 1/2": [75, 75, 79, 79, 96, 96, 110, 110, 123, 123, 135, 135, 158, 158, 229, 229, 230, 230, 234, 234, 239, 239, 258, 258, 282, 282, 297, 297, 324, 324, 336, 336, 356, 356, 377, 377, 381, 381, 423, 423, 448, 448, 466, 466, 468, 468, 482, 482, 524, 524, 525, 525, 554, 554, 566, 566, 642, 642, 650, 650]}, "(0, ζ, 0)": {"ζ = 0": [0, 0, 0, 72, 102, 110, 113, 114, 116, 126, 136, 160, 164, 168, 177, 180, 197, 204, 236, 240, 258, 260, 276, 287, 297, 302, 312, 317, 320, 326, 336, 341, 348, 352, 364, 366, 370, 381, 429, 431, 432, 441, 451, 452, 480, 481, 483, 507, 508, 515, 538, 540, 540, 553, 563, 572, 606, 613, 639, 655], "ζ = 1/4*": [35, 41, 59, 78, 95, 104, 105, 111, 124, 127, 131, 153, 165, 173, 175, 191, 195, 215, 234, 240, 253, 259, 271, 275, 300, 303, 310, 321, 322, 323, 337, 339, 344, 345, 360, 362, 384, 392, 425, 428, 438, 438, 440, 458, 477, 481, 486, 504, 515, 521, 538, 540, 541, 547, 562, 567, 615, 618, 644, 655], "ζ = 1/2": [65, 65, 76, 76, 89, 89, 108, 108, 127, 127, 137, 137, 166, 166, 186, 186, 214, 214, 236, 236, 255, 255, 263, 263, 303, 303, 315, 315, 322, 322, 339, 339, 339, 339, 357, 357, 407, 407, 412, 412, 437, 437, 458, 458, 470, 470, 496, 496, 531, 531, 534, 534, 545, 545, 559, 559, 622, 622, 652, 652]}, "(0, 0, ζ)": {"ζ = 0": [0, 0, 0, 72, 102, 110, 113, 114, 116, 126, 136, 145, 160, 164, 169, 193, 197, 204, 236, 240, 258, 262, 274, 276, 302, 312, 316, 317, 326, 332, 336, 341, 348, 352, 364, 369, 370, 381, 392, 429, 432, 441, 451, 452, 481, 483, 505, 508, 515, 527, 527, 540, 540, 545, 553, 563, 606, 639, 639, 655], "ζ = 1/4*": [46, 48, 82, 91, 92, 103, 103, 105, 110, 113, 125, 151, 158, 175, 184, 196, 211, 212, 229, 245, 252, 260, 275, 277, 288, 296, 305, 316, 321, 322, 333, 335, 348, 373, 374, 374, 376, 388, 397, 433, 434, 438, 445, 446, 463, 478, 484, 495, 496, 525, 527, 533, 544, 554, 564, 582, 628, 643, 645, 657], "ζ = 1/2": [75, 75, 80, 80, 92, 92, 92, 92, 114, 114, 145, 145, 166, 166, 213, 213, 225, 225, 236, 236, 241, 241, 261, 261, 287, 287, 307, 307, 312, 312, 330, 330, 366, 366, 382, 382, 385, 385, 421, 421, 432, 432, 454, 454, 458, 458, 469, 469, 505, 505, 525, 525, 556, 556, 585, 585, 649, 649, 651, 651]}}, "density_of_states": {"bin_width_cm-1": 40, "percent_of_modes": [0, 4, 11, 5, 5, 7, 9, 6, 9, 6, 7, 7, 6, 7, 3, 2, 4]}, "mean_frequency_cm-1": 334, "mean_frequency_by_element_cm-1": {"Tm": 129, "Fe": 263, "O": 426}, "debye_temperature_of_the_mean_frequency_K": 642, "widest_gap_cm-1": 15, "branch_groups": [{"branches": 56, "range_cm-1": [0, 591], "kinetic_energy_percent": {"O": 58, "Tm": 21, "Fe": 21}}, {"branches": 4, "range_cm-1": [606, 657], "kinetic_energy_percent": {"O": 95}}], "zero_point_energy_meV_per_atom": 62.2, "vibrational_free_energy_meV_per_atom": {"50 K": 62, "100 K": 60, "200 K": 51, "298 K": 34, "600 K": -56, "1000 K": -230}, "vibrational_entropy_J_per_K_mol_atoms": {"50 K": 1.4, "100 K": 5.0, "200 K": 13.2, "298 K": 20.2, "600 K": 35.5, "1000 K": 47.7}, "isochoric_heat_capacity_J_per_K_mol_atoms": {"50 K": 3.1, "100 K": 7.9, "200 K": 15.7, "298 K": 19.6, "600 K": 23.4, "1000 K": 24.4}, "isochoric_specific_heat_at_298_K_J_per_g_K": 0.36, "mean_on_site_force_constant_N_per_m": {"Tm": 230, "Fe": 261, "O": 188}, "rms_displacement_along_one_axis_at_298_K_Å": {"Tm": 0.068, "Fe": 0.062, "O": 0.075}, "rms_displacement_along_one_axis_at_0_K_Å": {"Tm": 0.031, "Fe": 0.037, "O": 0.054}, "rms_displacement_by_axis_at_298_K_Å": {"Tm": {"a": 0.059, "b": 0.075, "c": 0.068}, "Fe": {"a": 0.062, "b": 0.062, "c": 0.063}, "O": {"a": 0.071, "b": 0.079, "c": 0.074}}}, "structure": {"cell": {"a": 5.558, "b": 7.574, "c": 5.207}, "sites": [["Tm", "4c", 0.0724, 0.25, 0.4781], ["Fe", "4a", 0, 0, 0], ["O", "4c", 0.4532, 0.25, 0.6227], ["O", "8d", 0.1934, 0.5626, 0.6898]], "relaxed_in": "r²SCAN+U (U = 2.5 eV on Fe)", "starting_structure": "a measured one from the Crystallography Open Database"}, "ground_state": {"method": "r²SCAN+U", "program": "our DFT code", "energy_above_hull_meV_per_atom": 0, "magnetic_order_without_4f_moments": "antiferromagnetic"}, "notes_on_the_results": {"notes": ["The optical frequencies at Γ are without the shift of the longitudinal modes, which takes none above the highest.", "The zone's boundary is listed only where a wave doubles the cell. The softest mode there has 78% of its kinetic energy on Tm, 12% on O and 10% on Fe, and moves the atoms mostly along b. Tm moves furthest.", "The forces are those of its calculated antiferromagnetic order at 0 K."]}, "run_times": {"this_property": ["Our DFT code, r²SCAN+U single point, 81 runs (spin-polarised): from 18 s (20 atoms, 96 k-points) to 3.2 min (40 atoms, 48 k-points) on 16 vCPUs, summing to 83 min.", "Our DFT code, PBEsol+U single point (20 atoms, 54 k-points, spin-polarised): 45 s on 4 vCPUs (Intel Xeon).", "Our DFT code, PBEsol+U single point (20 atoms, 200 k-points, spin-polarised): 12 s on 16 vCPUs (AMD EPYC).", "Our DFT code, PBEsol+U relaxation (20 atoms, 54 k-points, spin-polarised, 7 steps): 32 s on 16 vCPUs (AMD EPYC).", "Our DFT code, PBEsol+U single point with band energies, 2 runs (20 atoms, 200 k-points, spin-polarised): 17 s (bands at 35 k-points) and 43 s (bands at 101 k-points) on 16 vCPUs.", "Our DFT code, PBEsol+U DFPT permittivity and Born charges with their ground state (20 atoms, 72 k-points, 288-point k-mesh for the field's response in a reduced basis, spin-polarised): 5.3 min on 16 vCPUs (AMD EPYC).", "phonopy, phonon spectrum and thermal properties from given force constants (20 atoms): 4 s on 4 vCPUs (AMD EPYC).", "phonopy, phonon density of states from given force constants (20 atoms): 2 s on 4 vCPUs (AMD EPYC).", "phonopy, phonon dispersion from given force constants (20 atoms): 2 s on 4 vCPUs (AMD EPYC).", "Together these used 24 vCPU-hours."]}}